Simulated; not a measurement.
{"formula": "LaAu3F12", "space_group": "R-3c", "property": "dielectric response", "method": {"name": "r²SCAN perturbation theory, at 0 K", "program": "dft", "known_error": "In our tests against measurements, in r²SCAN, electronic permittivities under 5, in transition metals' compounds, were typically 10% off (4 crystals), and static ones under 20 were 4% off (85, mostly measured at room temperature)."}, "notes": ["The indices and the reflectance, at normal incidence, hold well below the gap and above the vibrations, and the polarisability is by Clausius and Mossotti's relation. A single permittivity is a mean over directions, and the single index and the reflectance follow from the mean electronic permittivity. The principal indices are listed lowest first, and the birefringence is their spread.", "Tensors have x along a and y in the plane of a and b, and a Born tensor is that of the atom at its site's listed position, with a row for each direction of the field. An element's sites are numbered in the structure's order.", "The listed frequencies are harmonic, at Γ and transverse, with each degenerate set given once. Stability away from Γ wasn't calculated.", "The values leave out spin–orbit coupling.", "The remaining notes are on the crystal's structure and ground state.", "In our tests on compounds of Rh, Ir, Pd, Pt or Au with oxygen or a halogen, the gap in r²SCAN was typically 30 to 50% narrower than HSE06's, which may itself be too wide.", "With spin–orbit coupling a gap in r²SCAN is usually too narrow, so it needn't be nearer the real one than the gap without."], "caution": "Some of these results are doubtful; see the notes after them.", "structure": {"cell": {"a": 10.627, "c": 16.326}, "sites": [["La", "6a", 0, 0, 0.25], ["Au", "18e", 0.412, 0, 0.25], ["F", "18e", 0.2284, 0, 0.25], ["F", "18e", 0.5913, 0, 0.25], ["F", "36f", 0.0143, 0.1628, 0.8612]], "relaxed_in": "r²SCAN", "starting_structure": "a measured one from the Crystallography Open Database"}, "values": {"static_permittivity": 5.32, "electronic_permittivity": 2.61, "ionic_permittivity": 2.71, "refractive_index": 1.61, "principal_refractive_indices": [1.529, 1.656, 1.656], "birefringence": 0.127, "reflectance_below_the_gap": 0.055, "electronic_polarisability_Å3_per_formula_unit": 22.2, "static_permittivity_tensor": [[5.41, 0, 0], [0, 5.41, 0], [0, 0, 5.12]], "electronic_permittivity_tensor": [[2.74, 0, 0], [0, 2.74, 0], [0, 0, 2.34]], "born_charges_e": [{"site": "La", "mean": 4.98, "tensor": [[5.06, 0, 0], [0, 5.06, 0], [0, 0, 4.83]]}, {"site": "Au", "mean": 2.33, "tensor": [[3.0, 0, 0], [0, 2.47, -0.73], [0, -1.0, 1.51]]}, {"site": "F1", "mean": -1.16, "tensor": [[-2.52, 0, 0], [0, -0.47, -0.03], [0, -0.03, -0.48]]}, {"site": "F2", "mean": -0.76, "tensor": [[-1.43, 0, 0], [0, -0.32, -0.03], [0, -0.08, -0.53]]}, {"site": "F3", "mean": -1.04, "tensor": [[-1.14, 0.65, 0.7], [0.54, -0.91, -0.6], [0.62, -0.61, -1.06]]}], "infrared_active_frequencies_cm-1": [41, 49, 65, 75, 101, 103, 126, 126, 157, 170, 182, 187, 212, 216, 235, 240, 253, 262, 267, 556, 581, 592, 593, 609], "permittivity_that_each_adds": [0.17, 0.0, 0.01, 0.0, 0.01, 0.08, 0.22, 0.14, 0.94, 0.08, 0.0, 0.03, 0.08, 0.2, 0.12, 0.01, 0.01, 0.03, 0.01, 0.17, 0.21, 0.05, 0.09, 0.05], "other_optical_frequencies_cm-1": [18, 21, 52, 56, 61, 73, 75, 80, 85, 91, 94, 123, 127, 133, 151, 155, 198, 201, 223, 223, 241, 247, 251, 258, 265, 266, 267, 543, 545, 576, 582, 592, 595, 602, 602, 617, 630, 634], "highest_polar_longitudinal_frequency_cm-1": 656}, "ground_state": {"method": "r²SCAN", "program": "dft", "energy_above_hull_meV_per_atom": 0, "magnetic_order": "none"}, "notes_on_the_results": {"notes": ["Of the 2.71 that the ions add to the mean permittivity, 0.94 comes from the vibration at 157 cm⁻¹ (kinetic energy 61% La, 27% F and 12% Au) and 0.22 from that at 126 cm⁻¹ (49% F and 43% La). The lowest vibration that adds 0.1 or more is at 41 cm⁻¹ (68% Au and 26% F), and adds 0.17. The polar vibrations' mean frequency, weighted by what each adds and taken over inverse squares, is 121 cm⁻¹.", "The lowest optical vibration's kinetic energy is 64% Au and 36% F, and the highest one's 93% F.", "The lowest frequency is too near zero to tell whether the crystal would distort, since for such a vibration a real one under 20 cm⁻¹ can't be told from an imaginary one.", "The structure's symmetry forbids piezoelectricity.", "The remaining notes are on the crystal's structure and ground state.", "The ground state's band edges weren't searched for again with spin–orbit coupling, so its gap with that may be too wide."]}, "run_times": {"this_property": ["r²SCAN DFPT Γ-point phonons, permittivity and Born charges with their ground state (32 atoms, 32 k-points, further k-points of its own for the field's response): 2.4 min on 16 vCPUs (AMD EPYC)."]}}